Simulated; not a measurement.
{"formula": "Tb3CuSnS7", "space_group": "P6_3", "property": "effective masses", "method": {"name": "r²SCAN without spin–orbit coupling or phonons, as the bare bands' conductivity masses, averaged over each edge's carriers at 300 K", "program": "Our DFT code and BoltzTraP2 26.3.1", "known_error": "We have no test with 4f electrons in the core, and in our tests against HSE06 with spin–orbit coupling, r²SCAN's mean masses were 8% off for the electrons of 12 semiconductors and 13% off for the holes of nine, which were mostly too light."}, "notes": ["A carrier's mass is the harmonic mean over directions.", "The distance to the next band is the least at one k-point, among the states within 0.1 eV of the edge.", "Spin–orbit coupling on its heavy atoms can change the masses markedly.", "Real 4f levels, which are left out, can lie within the gap, and then take the place of a band edge.", "Coordinates of k are in the reciprocal axes of the conventional cell.", "The remaining notes are on the crystal's structure and ground state.", "Tb is calculated as trivalent, with its 4f electrons held in the core, so their moment and levels are left out. Its PAW file is pslibrary's, regenerated with an added f projector that was set by agreement with VASP.", "r²SCAN puts Cu's and Ag's filled d levels too high, so such a compound's gap is typically 0.6 to 1.1 eV too narrow, and can close.", "The ground state's values with spin–orbit coupling are our DFT code's without it, plus the changes that VASP finds in r²SCAN, since our DFT code can't add it with our PAW files that hold 4f electrons in the core."], "structure": {"cell": {"a": 9.756, "c": 6.251}, "sites": [["Tb", "6c", 0.1522, 0.3601, 0], ["Cu", "2a", 0, 0, 0.1122], ["Sn", "2b", "1/3", "2/3", 0.4342], ["S", "2b", "1/3", "2/3", 0.815], ["S", "6c", 0.0829, 0.5615, 0.2555], ["S", "6c", 0.1152, 0.2604, 0.5802]], "relaxed_in": "r²SCAN", "starting_structure": "a calculated one from the Materials Project"}, "values": {"electron_mass_mₑ": 0.79, "electron_masses_by_direction_mₑ": {"in the ab plane": 1.6, "along c": 0.39}, "electron_density_of_states_mass_mₑ": 1.5, "effective_density_of_conduction_states_at_300_K_per_cm3": 4.6e+19, "conduction_bottom_at": "near k = (0, 0, 0.35)", "distance_to_the_next_conduction_band_eV": 0.3, "hole_mass_mₑ": 1.3, "hole_masses_by_direction_mₑ": {"in the ab plane": 1.0, "along c": 2.7}, "hole_density_of_states_mass_mₑ": 1.9, "effective_density_of_valence_states_at_300_K_per_cm3": 6.6e+19, "valence_top_at": "near k = (0, 0, 0.35)", "distance_to_the_next_valence_band_eV": 0.0}, "ground_state": {"method": "r²SCAN", "program": "our DFT code", "energy_above_hull_meV_per_atom": 1, "magnetic_order_without_4f_moments": "none"}, "run_times": {"this_property": ["Our DFT code, r²SCAN single point with band energies, 6 runs (24 atoms, 36 k-points): from 14 s (bands at 20 k-points) to 86 s (bands at 320 k-points) on 16 vCPUs (AMD EPYC), summing to 6.3 min.", "Our DFT code, r²SCAN single point with band energies (24 atoms, 36 k-points, bands at 2 k-points): 30 s on 4 vCPUs (AMD EPYC).", "BoltzTraP2, band interpolation and Boltzmann transport (24 atoms, 6 bands, 617 irreducible k-points): 22 s on 4 vCPUs (AMD EPYC).", "Together these used 1.7 vCPU-hours."]}}